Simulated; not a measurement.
{"material": "Ca(111) on Al-ended Ti₂AlC(0001) (211 MAX structure)", "family": "metal films on conducting carbides and nitrides", "design": {"metal": "Ca(111)", "substrate": "Ti2AlC(0001):Al"}, "interface": "Ca(111) on Al-ended Ti₂AlC(0001) (211 MAX structure)", "metal_structure": "fcc", "model": "A clean film on a clean face, at 0 K. It is strained to a common cell with at least six of its atoms to a layer, and never to a smaller one or a multiple of that, even where the two lattices match, so it usually meets the face at many different sites. The work of adhesion is the work to part them, or twice the metal's surface energy if that is less. The contact angle follows from it by the Young–Dupré equation.", "method": "r²SCAN+rVV10 with PAW at 450 eV, in the DFT code. The learned potential PET-MAD searched for the face's reconstruction and the film's placing, and DFT relaxed the lowest that it found, with the ceramic's lower half held and the film's outer layers rigid. There is no dipole correction. Each material's crystal and surface energy, and an insulator's band edges, were calculated once beforehand, and aren't among this design's timed runs.", "check_against_measurements": {"summary": "The work of adhesion was compared with published wetting, mostly read at second hand (Samsonov 1980, Xiao 1996, Nicholas 1998, Frage 2002, and others). Nearly all is of liquid drops, whose works were divided by 0.78, the median ratio of the liquids' measured tensions to the calculated surface energies. Only six pairs on these crystals were scored, too few for a verdict. Changes between Ag, Cu, Co and Ni on TiN were 0.89 J/m² off, against 1.68 for predicting none. The one change of substrate was 2.7 J/m² off, against a single doubtful angle for Co on ZrN, so the least change is supported only for a change of metal. On TiN and TiC, Ag, Cu, Co and Sn came out 0.5 to 1.2 J/m² too high. Pairs that reacted in the laboratory or were disputed were left out, though some are allowed here, such as Co on TiC. The angle was not scored, and the height is unchecked. Those six are all on the rock salt structure. Two that were found later, Cu on Mo₂C and Ag on Ti₂SnC, were missed by 0.1 and 0.2 J/m². The second was calculated to wet fully, so its value is just twice silver's surface energy. The other structures are unchecked, as are films of Sb, Bi and compounds.", "properties": {"work of adhesion": {"bar": "missed, with an error in a change of 1.30 J/m² where at most 0.45 was allowed, on 4 independent changes where 8 were needed", "least_change_taken_as_resolved": "1.5 J/m²"}}}, "warnings": ["This face's ending names its highest atoms, or an ionic crystal's highest cation, which needn't make up its whole outer plane."], "work_of_adhesion_J_per_m2": 1.12, "work_to_part_J_per_m2": 1.6, "work_to_part_before_sides_relax_J_per_m2": 1.89, "work_to_part_by_PET_MAD_J_per_m2": 1.56, "given_back_as_sides_relax_J_per_m2": {"film": 0.03, "ceramic": 0.26}, "contact_angle_degrees": 0, "metal_surface_energy_J_per_m2": 0.56, "ceramic_surface_energy_mean_of_both_faces_J_per_m2": 2.33, "first_layer_above_highest_ceramic_atom_angstrom": 2.51, "first_layer_to_nearest_ceramic_atom": {"Ca–Al": {"least_angstrom": 3.03, "mean_angstrom": 3.11, "film_atoms": 7, "film_atoms_near_the_least": 7, "near_means_within_angstrom": 0.35}, "Ca–Ti": {"least_angstrom": 4.91, "mean_angstrom": 5.02, "film_atoms": 7, "film_atoms_near_the_least": 7, "near_means_within_angstrom": 0.35}, "Ca–C": {"least_angstrom": 5.9, "mean_angstrom": 6.16, "film_atoms": 7, "film_atoms_near_the_least": 6, "near_means_within_angstrom": 0.35}}, "in_the_top_angstrom_of_a_cell_of_the_bare_face": "1 Al", "area_angstrom2": 96.6, "film_principal_strains": [0.0177, 0.0177], "angle_as_laid_between_film_shortest_in_plane_bond_and_face_shortest_repeat_degrees": 10.9, "k_mesh": [3, 3, 1], "crystals": ["Ti₂AlC is indexed in P63/mmc, with a = 3.049 Å, c = 13.687 Å, as DFT relaxed it. It started from the Materials Project's entry mp-12990, which PET-MAD relaxed first."], "structure_relaxed_by_PET_MAD": {"cell_angstrom": [[0.0, 10.563, 0.0], [-9.148, 5.282, 0.0], [0.0, 0.0, 34.777]], "elements": ["Al", "Al", "Al", "Al", "Al", "Al", "Al", "Al", "Al", "Al", "Al", "Al", "Ti", "Ti", "Ti", "Ti", "Ti", "Ti", "Ti", "Ti", "Ti", "Ti", "Ti", "Ti", "C", "C", "C", "C", "C", "C", "C", "C", "C", "C", "C", "C", "Ti", "Ti", "Ti", "Ti", "Ti", "Ti", "Ti", "Ti", "Ti", "Ti", "Ti", "Ti", "Al", "Al", "Al", "Al", "Al", "Al", "Al", "Al", "Al", "Al", "Al", "Al", "Ti", "Ti", "Ti", "Ti", "Ti", "Ti", "Ti", "Ti", "Ti", "Ti", "Ti", "Ti", "C", "C", "C", "C", "C", "C", "C", "C", "C", "C", "C", "C", "Ti", "Ti", "Ti", "Ti", "Ti", "Ti", "Ti", "Ti", "Ti", "Ti", "Ti", "Ti", "Ca", "Ca", "Ca", "Ca", "Ca", "Ca", "Ca", "Ca", "Ca", "Ca", "Ca", "Ca", "Ca", "Ca", "Ca", "Ca", "Ca", "Ca", "Ca", "Ca", "Ca", "Ca", "Ca", "Ca", "Ca", "Ca", "Ca", "Ca"], "positions_angstrom": [[-1.445, 6.078, 16.731], [0.096, 3.626, 16.782], [-6.157, 8.984, 16.933], [-1.405, 0.84, 16.998], [-7.611, 6.296, 17.022], [-4.448, 6.055, 17.035], [-0.123, 8.603, 16.878], [-6.318, 3.475, 16.995], [-2.848, 3.531, 16.947], [-7.712, 11.469, 16.696], [-4.716, 11.599, 16.974], [-3.096, 8.652, 16.963], [-0.012, 7.032, 14.557], [-7.621, 9.695, 14.578], [-4.579, 9.697, 14.659], [0.005, 1.766, 14.648], [-6.091, 7.055, 14.698], [-3.044, 7.024, 14.637], [-7.653, 14.96, 14.676], [-4.57, 4.379, 14.694], [-1.508, 4.391, 14.585], [-6.116, 12.33, 14.617], [-3.041, 12.32, 14.665], [-1.538, 9.666, 14.65], [-7.626, 13.214, 13.456], [-6.092, 10.568, 13.458], [-3.052, 10.562, 13.504], [-7.615, 7.912, 13.481], [-4.578, 7.92, 13.508], [-1.54, 7.92, 13.453], [-6.101, 5.279, 13.537], [-3.06, 5.27, 13.48], [-0.0, 5.275, 13.412], [-4.571, 2.642, 13.502], [-1.522, 2.626, 13.473], [-0.004, -0.004, 13.501], [-1.544, 6.157, 12.302], [0.003, 3.5, 12.308], [-6.09, 8.791, 12.334], [-1.527, 0.87, 12.342], [-7.616, 6.152, 12.357], [-4.589, 6.155, 12.359], [-0.006, 8.814, 12.322], [-6.095, 3.534, 12.349], [-3.059, 3.511, 12.337], [-7.616, 11.448, 12.296], [-4.566, 11.447, 12.338], [-3.064, 8.803, 12.338], [0.0, 7.042, 10.059], [-7.624, 9.683, 10.059], [-4.574, 9.683, 10.059], [0.0, 1.761, 10.059], [-6.099, 7.042, 10.059], [-3.049, 7.042, 10.059], [-7.624, 4.401, 10.059], [-4.574, 4.401, 10.059], [-1.525, 4.401, 10.059], [-6.099, 12.324, 10.059], [-3.049, 1.761, 10.059], [-1.525, 9.683, 10.059], [-1.525, 6.161, 7.792], [-0.001, 3.52, 7.792], [-6.1, 8.802, 7.792], [-1.525, 11.443, 7.792], [-7.624, 6.161, 7.792], [-4.575, 6.161, 7.792], [-0.001, 8.802, 7.792], [-6.1, 14.084, 7.792], [-3.05, 3.52, 7.792], [-7.624, 11.443, 7.792], [-4.575, 11.443, 7.792], [-3.05, 8.802, 7.792], [-7.624, 13.204, 6.618], [-6.099, 10.563, 6.618], [-3.05, 10.563, 6.618], [-7.624, 7.922, 6.618], [-4.575, 7.922, 6.618], [-1.525, 7.922, 6.618], [-6.099, 5.281, 6.618], [-3.05, 5.281, 6.618], [-0.001, 5.281, 6.618], [-4.575, 13.204, 6.618], [-1.525, 2.641, 6.618], [-0.001, 10.563, 6.618], [-0.0, 7.042, 5.5], [-7.624, 9.683, 5.5], [-4.575, 9.683, 5.5], [-0.0, 1.761, 5.5], [-6.099, 7.042, 5.5], [-3.05, 7.042, 5.5], [-7.624, 14.965, 5.5], [-4.575, 4.401, 5.5], [-1.525, 4.401, 5.5], [-6.099, 12.324, 5.5], [-3.05, 12.324, 5.5], [-1.525, 9.683, 5.5], [-9.826, 18.663, 19.605], [-8.423, 15.064, 19.608], [-7.015, 21.761, 19.589], [-5.826, 17.966, 19.632], [-13.688, 19.533, 19.609], [-12.364, 26.34, 19.551], [-11.179, 22.646, 19.593], [-9.304, 21.059, 22.808], [-8.007, 17.28, 22.874], [-6.691, 13.51, 22.861], [-5.381, 20.294, 22.857], [-13.221, 21.796, 22.875], [-11.926, 18.02, 22.864], [-10.621, 24.826, 22.855], [-8.871, 23.309, 26.074], [-7.564, 19.536, 26.074], [-6.257, 15.763, 26.074], [-4.95, 11.991, 26.074], [-12.792, 24.063, 26.074], [-11.485, 20.291, 26.074], [-10.178, 16.518, 26.074], [-9.742, 18.782, 29.277], [-8.435, 15.009, 29.277], [-7.128, 21.8, 29.277], [-5.822, 18.027, 29.277], [-13.663, 19.536, 29.277], [-12.356, 26.327, 29.277], [-11.049, 22.554, 29.277]]}, "structure_relaxed_by_DFT": {"cell_angstrom": [[0.0, 10.563, 0.0], [-9.148, 5.282, 0.0], [0.0, 0.0, 34.777]], "elements": ["Al", "Al", "Al", "Al", "Al", "Al", "Al", "Al", "Al", "Al", "Al", "Al", "Ti", "Ti", "Ti", "Ti", "Ti", "Ti", "Ti", "Ti", "Ti", "Ti", "Ti", "Ti", "C", "C", "C", "C", "C", "C", "C", "C", "C", "C", "C", "C", "Ti", "Ti", "Ti", "Ti", "Ti", "Ti", "Ti", "Ti", "Ti", "Ti", "Ti", "Ti", "Al", "Al", "Al", "Al", "Al", "Al", "Al", "Al", "Al", "Al", "Al", "Al", "Ti", "Ti", "Ti", "Ti", "Ti", "Ti", "Ti", "Ti", "Ti", "Ti", "Ti", "Ti", "C", "C", "C", "C", "C", "C", "C", "C", "C", "C", "C", "C", "Ti", "Ti", "Ti", "Ti", "Ti", "Ti", "Ti", "Ti", "Ti", "Ti", "Ti", "Ti", "Ca", "Ca", "Ca", "Ca", "Ca", "Ca", "Ca", "Ca", "Ca", "Ca", "Ca", "Ca", "Ca", "Ca", "Ca", "Ca", "Ca", "Ca", "Ca", "Ca", "Ca", "Ca", "Ca", "Ca", "Ca", "Ca", "Ca", "Ca"], "positions_angstrom": [[-1.446, 6.041, 16.683], [0.061, 3.639, 16.7], [-6.285, 9.074, 16.928], [-1.178, 0.905, 17.028], [-7.56, 6.459, 17.054], [-4.367, 5.938, 17.057], [-0.17, 8.483, 16.906], [-6.465, 3.439, 17.047], [-2.719, 3.548, 16.945], [-7.778, 11.428, 16.665], [-4.868, 11.757, 17.026], [-3.172, 8.434, 17.025], [-0.021, 7.021, 14.518], [-7.642, 9.697, 14.53], [-4.59, 9.7, 14.682], [0.004, 1.778, 14.627], [-6.088, 7.065, 14.704], [-3.044, 7.011, 14.621], [-7.673, 14.966, 14.694], [-4.573, 4.364, 14.706], [-1.512, 4.395, 14.532], [-6.141, 12.324, 14.612], [-3.04, 12.317, 14.684], [-1.548, 9.662, 14.673], [-7.636, 13.225, 13.457], [-6.091, 10.568, 13.456], [-3.059, 10.561, 13.535], [-7.612, 7.908, 13.468], [-4.582, 7.925, 13.522], [-1.551, 7.927, 13.451], [-6.108, 5.278, 13.566], [-3.077, 5.262, 13.469], [-0.008, 5.275, 13.372], [-4.578, 2.634, 13.519], [-1.534, 2.618, 13.461], [-0.017, -0.004, 13.515], [-1.558, 6.162, 12.286], [-0.002, 3.491, 12.29], [-6.086, 8.792, 12.335], [-1.537, 0.862, 12.353], [-7.617, 6.144, 12.365], [-4.603, 6.153, 12.368], [-0.015, 8.822, 12.328], [-6.099, 3.54, 12.363], [-3.073, 3.503, 12.336], [-7.613, 11.456, 12.284], [-4.566, 11.446, 12.353], [-3.073, 8.811, 12.352], [0.0, 7.042, 10.059], [-7.624, 9.683, 10.059], [-4.574, 9.683, 10.059], [0.0, 1.761, 10.059], [-6.099, 7.042, 10.059], [-3.049, 7.042, 10.059], [-7.624, 4.401, 10.059], [-4.574, 4.401, 10.059], [-1.525, 4.401, 10.059], [-6.099, 12.324, 10.059], [-3.049, 1.761, 10.059], [-1.525, 9.683, 10.059], [-1.525, 6.161, 7.792], [-0.001, 3.52, 7.792], [-6.1, 8.802, 7.792], [-1.525, 11.443, 7.792], [-7.624, 6.161, 7.792], [-4.575, 6.161, 7.792], [-0.001, 8.802, 7.792], [-6.1, 14.084, 7.792], [-3.05, 3.52, 7.792], [-7.624, 11.443, 7.792], [-4.575, 11.443, 7.792], [-3.05, 8.802, 7.792], [-7.624, 13.204, 6.618], [-6.099, 10.563, 6.618], [-3.05, 10.563, 6.618], [-7.624, 7.922, 6.618], [-4.575, 7.922, 6.618], [-1.525, 7.922, 6.618], [-6.099, 5.281, 6.618], [-3.05, 5.281, 6.618], [-0.001, 5.281, 6.618], [-4.575, 13.204, 6.618], [-1.525, 2.641, 6.618], [-0.001, 10.563, 6.618], [-0.0, 7.042, 5.5], [-7.624, 9.683, 5.5], [-4.575, 9.683, 5.5], [-0.0, 1.761, 5.5], [-6.099, 7.042, 5.5], [-3.05, 7.042, 5.5], [-7.624, 14.965, 5.5], [-4.575, 4.401, 5.5], [-1.525, 4.401, 5.5], [-6.099, 12.324, 5.5], [-3.05, 12.324, 5.5], [-1.525, 9.683, 5.5], [-9.646, 18.717, 19.612], [-8.413, 15.143, 19.574], [-6.965, 21.957, 19.585], [-5.647, 18.059, 19.593], [-13.642, 19.528, 19.563], [-12.279, 26.399, 19.438], [-11.119, 22.588, 19.59], [-9.278, 21.064, 22.818], [-7.959, 17.284, 22.862], [-6.683, 13.512, 22.846], [-5.348, 20.302, 22.822], [-13.193, 21.752, 22.852], [-11.892, 18.013, 22.823], [-10.616, 24.828, 22.812], [-8.874, 23.307, 26.016], [-7.568, 19.534, 26.016], [-6.261, 15.762, 26.016], [-4.954, 11.989, 26.016], [-12.795, 24.062, 26.016], [-11.488, 20.289, 26.016], [-10.181, 16.516, 26.016], [-9.746, 18.78, 29.22], [-8.439, 15.007, 29.22], [-7.132, 21.798, 29.22], [-5.825, 18.025, 29.22], [-13.666, 19.534, 29.22], [-12.36, 26.325, 29.22], [-11.053, 22.552, 29.22]]}, "work_of_adhesion_is_capped": "The calculated work to part is larger than the metal's own work of cohesion, so the work of adhesion is the latter. The work to part is the interface's, and a margin of under about 0.1 J/m² doesn't settle which would break first.", "run_times": ["search of a film's placings with PET-MAD (124 atoms): 33 s on 16 vCPUs (Intel Xeon).", "r²SCAN+rVV10 relaxation of a slab, 5 runs (28 to 124 atoms): 29 to 463 s each on 16 vCPUs (AMD EPYC, Intel Xeon)."]}